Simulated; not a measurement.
{"formula": "CsCaTmBr6", "space_group": "P312", "property": "relaxed structure and formation energy", "method": {"name": "r²SCAN+rVV10", "program": "our DFT code"}, "notes": ["A learned potential took the relaxation's first steps, and DFT finished it. No distortion of lower symmetry was looked for, except any that an order of spins or orbitals brings, so the crystal may be unstable against one.", "The hull is built from a list of measured and predicted phases of these elements, in the same method. Most of those were relaxed by a learned potential and then loosely by DFT, which in a few left the potential's cell as it was.", "Our list of phases has no other structure of this formula, so none was compared.", "Tm is calculated as trivalent, with its 4f electrons held in the core, so their moment and levels are left out. Its PAW file is pslibrary's, regenerated with an added f projector that was set by agreement with VASP.", "Holding 4f in the core leaves false steps in formation energy from one lanthanide to the next. The energy above the hull mostly cancels these steps. A frozen 4f shell overstates the lanthanides' contraction. In our r²SCAN tests against measured cells, insulators' volumes were typically 2% too large with Pr or Nd and 1 to 2% too small with Dy to Tm, against 0.5% too large with Y, La or Lu. Tm's empty 4f level may really lie below the conduction band, and narrow the gap.", "The gap in r²SCAN+rVV10 is usually too narrow, unless a real 4f level lies inside it."], "structure": {"cell": {"a": 7.32, "c": 7.775}, "sites": [["Cs", "1a", 0, 0, 0], ["Ca", "1d", "1/3", "2/3", 0.5], ["Tm", "1f", "2/3", "1/3", 0.5], ["Br", "6l", 0.3812, 0.0128, 0.7083]], "relaxed_in": "r²SCAN+rVV10", "before_relaxation": {"source": "a calculated one from the Alexandria database", "space_group": "P312", "cell": {"a": 7.449, "c": 8.056}, "sites": [["Cs", "1a", 0, 0, 0], ["Ca", "1d", "1/3", "2/3", 0.5], ["Tm", "1f", "2/3", "1/3", 0.5], ["Br", "6l", 0.3837, 0.0136, 0.7023]]}}, "values": {"formation_energy_eV_per_atom": -2.177, "energy_above_hull_meV_per_atom": 31, "band_gap_eV": 5.33, "gap_is_direct": false, "least_direct_gap_eV": 5.34, "density_g_per_cm3": 3.78, "volume_Å3_per_atom": 40.09, "magnetic_order_without_4f_moments": "none", "dimensions_of_bonding": 3, "is_polar": false, "nearest_neighbours_Å": {"Tm–Br": 2.76, "Ca–Br": 2.88, "Cs–Br": 3.56}, "neighbours": {"Cs": "6 Br at 3.56 Å [CsBr₆ octahedron, angles 84 to 98°]", "Ca": "6 Br at 2.88 Å [CaBr₆ octahedron, angles 81 to 98°]", "Tm": "6 Br at 2.76 Å [TmBr₆ octahedron, angles 85 to 98°]", "Br": "1 Tm at 2.76 Å, 1 Ca at 2.88 Å and 1 Cs at 3.56 Å"}, "lowest_mixture_of_other_formulas": [{"formula": "Cs3Tm2Br9", "space_group": "R-3c", "share_of_atoms": 0.518, "formation_energy_eV_per_atom": -2.173, "structure_is_by_analogy": true}, {"formula": "CaBr2", "space_group": "R-3m", "share_of_atoms": 0.333, "formation_energy_eV_per_atom": -2.298, "structure_is_from": "Alexandria"}, {"formula": "TmBr3", "space_group": "C2/m", "share_of_atoms": 0.148, "formation_energy_eV_per_atom": -2.126, "structure_is_by_analogy": true}], "energy_above_that_mixture_meV_per_atom": 31}, "notes_on_the_results": {"notes": ["Through its 6 Br, Ca shares edges with 3 Tm. Through its 6 Br, Tm shares edges with 3 Ca. That count leaves out Cs.", "The formation energy is relative to bcc Cs, fcc Ca, hcp Tm (taken without spin, though weak 5d moments would lower that metal by about 25 meV per atom in r²SCAN with 4f frozen) and solid Br₂.", "The CaBr₂ in the mixture lies 7 meV per atom below a measured form, which is in space group Pnnm (COD 4031227).", "No moments survive from a start with parallel spins.", "The band gap is indirect, from L to H. At their nearest, the two edges' k-points lie 0.29 Å⁻¹ apart. The least direct gap lies at M."], "on_the_method": {"known_error": "On compounds with a large volume per atom in our tests, it missed measured formation enthalpies by 0.06 eV per atom and volumes by 1.7% on average. Its competing phases and elements may have used any of our builds. Put on one zero, their energies agreed within 0.13 meV per atom in nine of ten, but about one magnetic run in fifty ended in another state."}}, "run_times": {"relaxation_and_ground_state": ["The learned potential PET-OMat, first guess at the structure, which DFT may not use (9 atoms): 8 s on 4 vCPUs (AMD EPYC).", "Our DFT code, r²SCAN+rVV10 single point (9 atoms, 3×3×3 k-mesh, spin-polarised): 22 s on 4 vCPUs (Intel Xeon).", "Our DFT code, r²SCAN+rVV10 relaxation (9 atoms, 3×3×3 k-mesh, 8 steps): 37 s on 4 vCPUs (Intel Xeon).", "Our DFT code, r²SCAN+rVV10 relaxation (9 atoms, 5×5×5 k-mesh, 2 steps): 10 s on 16 vCPUs (Intel Xeon).", "Our DFT code, r²SCAN+rVV10 single point with band energies, 3 runs (9 atoms, 48 k-points): from 19 s (bands at 7 k-points) to 37 s (bands at 34 k-points) on 4 vCPUs (Intel Xeon), summing to 79 s.", "Together these used 12 vCPU-minutes."]}}